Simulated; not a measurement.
{"formula": "Au2HfAl", "space_group": "Fm-3m", "property": "surface energy and work function", "of": {"face": "(1 0 0)", "terminations": ["2 Au, with HfAl at 1.64 Å beneath it as cut", "HfAl, with 2 Au at 1.64 Å beneath it as cut"]}, "method": {"name": "r²SCAN on a slab", "program": "dft", "known_error": "In our r²SCAN tests, work functions were 0.2 eV too low on average and up to 0.7 (37 faces of 16 crystals), and five elements' mean surface energies within 21% of measurement; compounds' are untested."}, "notes": ["The surface stress is rough: in our test on one face of a metal, it went from 0.8 to 1.9 N/m with the mesh and the thickness.", "The cut breaks 18.5 Au–Al (2.85 Å), 18.5 Au–Hf (2.85 Å), 9.3 Au–Au (3.29 Å) and 9.3 Hf–Al (3.29 Å) bonds per nm², for the two new faces together.", "The slab's two sides differ, so its energy and stress are their means, and any pair of numbers is in the order of the terminations.", "The slab is bare and stoichiometric. A learned potential (PET-OMat) chose its cut and starting positions, from which r²SCAN relaxed it, with its middle held. A reconstruction may have been missed, and no other thickness was tried.", "The values leave out spin–orbit coupling."], "values": {"mean_surface_energy_J_per_m2": 1.7, "work_function_eV": [4.88, 3.92], "mean_tensile_surface_stress_averaged_over_directions_N_per_m": 1.9, "outer_atoms_move_out_from_slab_middle_A": [{"Au": -0.14}, {"Hf": -0.12, "Al": -0.07}]}, "structure": {"cell": {"a": 6.573}, "sites": [["Au", "8c", 0.25, 0.25, 0.25], ["Hf", "4a", 0, 0, 0], ["Al", "4b", 0.5, 0.5, 0.5]], "relaxed_in": "r²SCAN", "starting_structure": "a calculated one from the Materials Project", "slab": {"atoms": 20, "thickness_A": 16.4, "surface_cell": {"a": 4.65, "b": 4.65, "gamma": 90.0}}}, "ground_state": {"method": "r²SCAN", "program": "dft", "energy_above_hull_meV_per_atom": 51, "magnetic_order": "none"}, "notes_on_the_results": {"notes": ["Another cut of this face gives 1.67 J/m²."]}, "run_times": {"this_property": ["The learned potential PET-OMat, first guess at the structure, which DFT may not use (4 atoms): 7 s on 4 vCPUs (AMD EPYC).", "The learned potential PET-OMat, screening and relaxations of candidate slabs, 4 runs (at most 112 atoms): from 26 s (1 face) to 2.1 min (8 faces) on 16 vCPUs (AMD EPYC), summing to 3.9 min.", "r²SCAN relaxation in a fixed cell, 5 runs (cell with vacuum): from 18 s (16 atoms, 64 k-points, 6 steps) to 53 s (32 atoms, 40 k-points, 6 steps) on 16 vCPUs (AMD EPYC), summing to 2.9 min.", "r²SCAN single point, 6 runs: from 11 s (16 atoms, 144 k-points, cell with vacuum) to 48 s (32 atoms, 84 k-points, cell with vacuum) on 16 vCPUs (AMD EPYC), summing to 3.0 min.", "r²SCAN single point, 3 runs (4 atoms): from 32 s (2,592 k-points) to 52 s (3,024 k-points) on 4 vCPUs (AMD EPYC), summing to 2.0 min.", "Together these used 2.8 vCPU-hours.", "These runs were for 5 cuts of its faces together."]}}